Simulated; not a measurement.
{"formula": "BeSiAs2", "space_group": "I-42d", "property": "point defect", "of": {"defect": "interstitial H"}, "method": {"name": "HSE06 supercell at one k-point, with the atoms held where r²SCAN left them after a search in PBEsol, and corrected for its size", "program": "VASP 6.6.1, with our DFT code for the band gap and the permittivities, and pydefect 0.10.1 for the correction", "known_error": "Hydrogen's levels were 0.09 eV from measured ones on average in eight semiconductors."}, "notes": ["Charges from +1 to −1 were calculated, in a supercell of 48 atoms whose images lie 10.0 Å apart. There, at one mean-value k-point, away from Γ, VASP relaxed nine defect structures with PBEsol, and then, with r²SCAN, the best at each charge that the defect held. A relaxation stops, often at its first step in the second functional, once it is predicted to gain under 4 meV more in the first or 8 meV in the second, and that gain is counted. One that runs out of steps may have up to 50 meV left. The size correction (after Kumagai and Oba) uses a static permittivity of 10.5 to 10.8 by axis.", "Only its likeliest places were calculated, so a lower one may have been missed. Only the nearest neighbours are listed, so longer bonds may be left out.", "The remaining notes are on the crystal's structure and ground state.", "The gap in r²SCAN is typically 20 to 30% too narrow, by our tests."], "structure": {"cell": {"a": 5.334, "c": 10.646}, "sites": [["Be", "4a", 0, 0, 0], ["Si", "4b", 0, 0, 0.5], ["As", "8d", 0.2331, 0.25, 0.125]], "relaxed_in": "r²SCAN", "starting_structure": "a calculated one from the Materials Project"}, "values": {"host_band_gap_eV": 1.66, "stable_charges": [1, -1], "transition_levels": [{"charges": "+1/-1", "above_valence_band_eV": 0.9, "below_conduction_band_eV": 0.76}]}, "ground_state": {"method": "r²SCAN", "program": "our DFT code", "energy_above_hull_meV_per_atom": 0, "magnetic_order": "none"}, "notes_on_the_results": {"notes": ["VASP then ran HSE06 on four of the defect's structures and on the perfect cell, with the atoms held. Those are the states that were stable in r²SCAN or might become so, and the hybrid hasn't tested any other charge. The valence-band top is the perfect cell's highest level, moved by r²SCAN's step from its k-point to the true top, and the gap of 1.7 eV is HSE06's by our DFT code.", "As the Fermi level rises through the gap, the defect's charge goes from +1 to −1. (+1/−1) lies 0.90 eV above the valence-band top and 0.76 eV below the conduction-band bottom. It takes more than one electron at once (negative U), and there the charge 0 lies 0.72 eV higher by a hydrogen-like estimate.", "Counting from the valence-band top, the study from r²SCAN's energies, in the same gap, has (+1/−1) at 0.84 eV.", "At a charge of +1, it has 1 As at 1.52 Å and 1 Be at 1.61 Å. At a charge of −1, it has 1 Si at 1.63 Å."]}, "run_times": {"this_property": ["Our DFT code, r²SCAN single point (8 atoms, 75 k-points): 7 s on 4 vCPUs (AMD EPYC).", "Our DFT code, HSE06 single point with band energies (8 atoms, 5×5×5 k-mesh, bands at 2 k-points): 38 s on 16 vCPUs (AMD EPYC).", "Our DFT code, r²SCAN single point with band energies (8 atoms, 147 k-points, bands at 4 k-points): 8 s on 4 vCPUs (AMD EPYC).", "Our DFT code, r²SCAN DFPT Γ-point phonons, permittivity and Born charges with their ground state (8 atoms, 147 k-points, further k-points of its own for the field's response): 25 s on 16 vCPUs (AMD EPYC).", "pydefect, finite-size charge corrections, 15 runs: 2 to 3 s each on 4 vCPUs, summing to 38 s.", "Its runs, timed or not, include those on the perfect crystal, and the semilocal search for the defect's structures."]}}